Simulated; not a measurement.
{"formula": "Ti4Al", "space_group": "Imma", "property": "plasma frequency and Fermi velocity", "method": {"name": "r²SCAN", "program": "The DFT code and BoltzTraP2 26.3.1", "known_error": "In our tests on 28 metals, its plasma frequencies missed the measured ones by 13% in the median and were mostly too high, most of all in the magnets Fe and FeSn, at 1.7 and 2.6 times the measured."}, "notes": ["BoltzTraP2 interpolated the bands from 748 irreducible k-points. The sums over the Fermi surface are at 300 K, without spin–orbit coupling. The plasma frequency is Drude's, unscreened. All electrons are taken to have one mean free path λ, which isn't calculated. Correlations that make electrons heavier are left out.", "These are the figures of the magnetic order that is given, and can change much with that order.", "The remaining notes are on the crystal's structure and ground state.", "r²SCAN can give a metal moments that are too large, or that the real one lacks, and can choose the wrong order."], "structure": {"cell": {"a": 4.501, "b": 5.559, "c": 13.465}, "sites": [["Ti", "4a", 0, 0, 0], ["Ti", "4e", 0, 0.25, 0.3972], ["Ti", "8h", 0, 0.0003, 0.1998], ["Al", "4e", 0, 0.25, 0.6106]], "relaxed_in": "r²SCAN", "starting_structure": "a calculated one from the Alexandria database"}, "values": {"plasma_frequency_eV": 1.42, "rms_fermi_velocity_1e5_m_per_s": 1.46, "resistivity_times_mean_free_path_1e-16_ohm_m2": 38.7, "lowest_plasma_frequency_eV": 0.73, "highest_plasma_frequency_eV": 1.9, "resistivity_times_mean_free_path_along_best_axis_1e-16_ohm_m2": 23.0, "resistivity_times_mean_free_path_along_worst_axis_1e-16_ohm_m2": 121}, "ground_state": {"method": "r²SCAN", "program": "dft", "energy_above_hull_meV_per_atom": 47, "magnetic_order": "antiferromagnetic"}, "notes_on_the_results": {"notes": ["The plasma frequency is 1.90 eV along a, 1.37 along b and 0.73 along c, with a root mean square of 1.42. On their own k-mesh, these sums have 0.61 states per eV and atom at the Fermi level.", "The resistivity times λ is 23.0 × 10⁻¹⁶ Ω m² along a, 38.8 along b and 121 along c, with a harmonic mean of 38.7."]}, "run_times": {"this_property": ["r²SCAN single point with band energies, 8 runs (20 atoms, 270 k-points, spin-polarised): from 27 s (bands at 54 k-points) to 2.6 min (bands at 320 k-points) on 16 vCPUs, summing to 11 min.", "BoltzTraP2, band interpolation and Boltzmann transport, 4 runs (20 atoms, 28 bands): from 4 s (54 irreducible k-points) to 7 s (748 irreducible k-points) on 4 vCPUs (AMD EPYC), summing to 20 s.", "Together these used 3.0 vCPU-hours."]}}